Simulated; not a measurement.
{"formula": "CaAgIn6", "space_group": "Cmmm", "property": "orbital make-up of the electronic states", "method": {"name": "r²SCAN, with Löwdin's projections of the states", "program": "our DFT code", "known_error": "In our tests on 61 crystals, our DFT code and VASP agreed within 0.05 eV on a centre and 1 point on a share nine times in ten, but another choice of orbitals often changes a share by 10 to 60% of itself, and typically moves a centre by 0.1 eV, or by 0.3 for an early metal's d and 0.7 for a metal's p."}, "notes": ["Our DFT code projects the states on free atoms' orbitals, made orthogonal by Löwdin's method, and our own script averages over energy, so counts and shares are approximate.", "A shell's centre is the mean energy of the middle 80% of its filled states, over all its element's atoms, and its marks are the means around their 10% and 90% points. Its count includes its share of the bonds, so a formally empty shell has one too.", "Energies are from the Fermi level, and states are counted down to −12 eV, or −17 for In 5s and In 5p. A shell may have gaps between its marks, so its centre is a mean and needn't be a level. Weight in a distant band can pull a mark far out, and the centre too.", "Densities of states are of both spins, and are converged to about 5%, except beside narrow peaks and in dips. Those at the Fermi level are averaged over about 0.1 eV, so beside a steep edge they take in its tail.", "The rest of the states lies in shells that aren't named, such as most elements' outer s, or in no orbital, as between the atoms. Most metals' empty p shells aren't projected on, so their neighbours' counts and shares take in part of that weight.", "The empty d shell of Ca is projected on for the shares, and not for the counts.", "The d shell of Ca is wide enough to take in part of the neighbours' states, so its weight at the Fermi level can be too high.", "These states are calculated without spin–orbit coupling, which would split In 5p."], "structure": {"cell": {"a": 7.605, "b": 10.848, "c": 4.888}, "sites": [["Ca", "2a", 0, 0, 0], ["Ag", "2b", 0.5, 0, 0], ["In", "4e", 0.25, 0.25, 0], ["In", "4h", 0.3001, 0, 0.5], ["In", "4j", 0, 0.212, 0.5]], "relaxed_in": "r²SCAN", "starting_structure": "a calculated one from the Alexandria database"}, "values": {"filled_shells": {"Ag 4d": {"electrons_per_atom": 9.8, "centre_eV": -4.98, "lower_mark_eV": -5.7, "upper_mark_eV": -4.2}, "In 5s": {"electrons_per_atom": 1.3, "centre_eV": -4.96, "lower_mark_eV": -8.3, "upper_mark_eV": -1.2}, "In 5p": {"electrons_per_atom": 2.0, "centre_eV": -3.12, "lower_mark_eV": -7.2, "upper_mark_eV": -0.5}}, "states_at_the_fermi_level_per_eV_per_atom": 0.37, "mean_states_per_eV_per_atom_in_ranges_from_the_fermi_level": {"−1.5 to 0 eV": 0.42, "−0.3 to 0 eV": 0.42, "0 to 0.3 eV": 0.4, "0 to 1.5 eV": 0.45}, "shares_at_the_fermi_level_percent": {"In 5p": 62, "In 5s": 19, "Ca 3d": 11, "Ag 4d": 1, "the rest": 5}, "states_at_the_fermi_level_per_eV_per_atom_of_its_element": {"Ca 3d": 0.34, "Ag 4d": 0.042, "In 5s": 0.097, "In 5p": 0.31}}, "ground_state": {"method": "r²SCAN", "program": "our DFT code", "energy_above_hull_meV_per_atom": 82, "magnetic_order": "none"}, "notes_on_the_results": {"notes": ["Within 1.5 eV of the Fermi level the density of states, per eV and atom and averaged over about 0.1 eV, is highest (0.52) at the upper end of that range. Within 1.5 eV of the Fermi level it is lowest (0.37) at +0.05 eV."]}, "run_times": {"this_property": ["Our DFT code, r²SCAN single point with density of states, 2 runs (8 atoms, 252 k-points, 1,694-point k-mesh for the density of states): 22 to 45 s each on 16 vCPUs.", "Of these, the runs added for the analysis of the shells (methods run: r²SCAN) used 5.9 vCPU-minutes.", "Of these, the runs added for the analysis of the Fermi level (methods run: r²SCAN) used 12 vCPU-minutes.", "A calculation may also rest on runs that weren't added for it."]}}